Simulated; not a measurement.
{"formula": "MgCo2Mn2O8", "space_group": "Imm2", "property": "piezoelectric response", "method": {"name": "r²SCAN+U (U = 2.3 eV on Co and 1.7 eV on Mn), from the Berry phases and stresses of strained cells, the Born charges and the vibrations at Γ, at 0 K, with those charges from Berry phases, and with the electronic permittivity in HSE06, in its magnetic order", "program": "dft", "known_error": "In our tests of r²SCAN on three crystals like wurtzite, d₃₃ was 2 to 20% from the measured one, and a soft crystal's coefficients, or those whose electrons' and atoms' parts largely cancel, can be much further off; none of those tests was on a magnet."}, "notes": ["Perturbation theory here doesn't take r²SCAN with spin, so the electronic permittivity, on which k² and g rest in part, is HSE06's. In our tests HSE06's electronic permittivity was 5% below the measured one in MnO, and 7 to 25% below PBEsol+U's in four oxides.", "The coefficients are the independent ones of one domain, in Voigt's notation, with x along a and y in the plane of a and b. e is for a held strain, and d for a free crystal. Both change sign in the inverted crystal.", "The remaining notes are on the crystal's structure and ground state.", "In our tests on oxides, the gap in r²SCAN with a U missed measured ones by 0.5 eV on average, and was about as often too wide as too narrow.", "r²SCAN+U can choose the wrong magnetic order, or give one to a crystal that really has none."], "caution": "The crystal's structure or ground state is in some doubt; see the notes after the results.", "values": {"largest_longitudinal_e_C_per_m2": 0.33, "largest_longitudinal_d_pC_per_N": 1.8, "largest_shear_d_pC_per_N": 3.4, "size_of_hydrostatic_d_pC_per_N": 0.2, "largest_longitudinal_g_mV_m_per_N": 21.1, "largest_thickness_coupling_k2_percent": 0.4, "largest_shear_thickness_coupling_k2_percent": 1.0, "largest_clamped_film_e31f_C_per_m2": 0.31, "largest_harvesting_figure_GPa": 0.93, "e_C_per_m2": {"e15": 0.23, "e24": -0.32, "e31": 0.29, "e32": -0.24, "e33": 0.01}, "d_pC_per_N": {"d15": 2.7, "d24": -3.4, "d31": 1.7, "d32": -1.2, "d33": -0.3}, "elastic_constants_GPa": {"C11": 262, "C12": 88.7, "C13": 127, "C22": 288, "C23": 118, "C33": 225, "C44": 92.2, "C55": 83.9, "C66": 54.3}}, "structure": {"cell": {"a": 5.72, "b": 5.749, "c": 8.046}, "sites": [["Mg", "2a", 0, 0, 0], ["Co", "4c", 0.2471, 0, 0.3799], ["Mn", "4d", 0, 0.2448, 0.6246], ["O", "4c", 0.219, 0, 0.6161], ["O", "4c", 0.2774, 0, 0.1394], ["O", "4d", 0, 0.219, 0.3942], ["O", "4d", 0, 0.2783, 0.8641]], "relaxed_in": "r²SCAN+U (U = 2.3 eV on Co and 1.7 eV on Mn)", "starting_structure": "a calculated one from the Materials Project"}, "ground_state": {"method": "r²SCAN+U", "program": "dft", "energy_above_hull_meV_per_atom": 31, "magnetic_order": "antiferromagnetic"}, "notes_on_the_results": {"notes": ["The longitudinal e is largest in size along (x, y, z) = (0.00, 0.82, 0.58), at −0.33 C/m². Of that, +0.02 comes from the electrons with the atoms held, and −0.35 from the atoms' shifts, to which the vibration at 370 cm⁻¹ (31% Mn, 29% O, 26% Mg and 14% Co, by kinetic energy) gives −0.26.", "A plate's most nearly longitudinal thickness vibration has a coupling k² of up to 0.4%, with the plate's normal along (x, y, z) = (0.82, 0.00, 0.57). Along it, the static permittivity with the cell held is 8.7, and the stiffness against stretching is 272 GPa. A shear thickness vibration's k² is up to 1.0%, with the normal along b. Its motion is along (x, y, z) = (0.00, 0.00, 1.00), with an e of 0.32 C/m² in size and a stiffness at zero field of 92.2 GPa. The static permittivity along that normal is 12.5.", "In a film that its substrate holds in the plane, the transverse coefficient e₃₁,f, which is the charge on its faces for a stretch in the plane, is up to 0.31 C/m² in size, with the film's normal along (x, y, z) = (0.06, 0.82, 0.56). With that normal, e₃₁,f is +0.31 C/m² for a stretch along (x, y, z) = (0.38, −0.54, 0.75), against +0.28 for one across that. Of the +0.31, −0.04 comes from the electrons with the atoms held, and +0.35 from the atoms' shifts, to which the vibration at 498 cm⁻¹ (87% O, by kinetic energy) gives +0.33. The harvesting figure e₃₁,f²/ε is up to 0.93 GPa, with the normal along c, where e₃₁,f is 0.29 C/m² in size and the film's relative permittivity is 10.0.", "In size, the largest longitudinal d is 1.8 pC/N, along (x, y, z) = (0.00, 0.80, 0.59). The largest voltage coefficient g of a plate with electrodes on its faces, which is d over the free crystal's permittivity, both along its normal, is 21.1 mV m/N, along (x, y, z) = (0.84, 0.00, 0.54). The largest shear coefficient of any cut is 3.4 pC/N in size, with the field along b, and the shear in a plane that contains the field. The hydrostatic coefficient, which is the polarisation that an equal pressure on all sides gives, is 0.2 pC/N in size. For a field along the polar axis, in whichever sense gives the larger result, the least of the three principal strain coefficients is −1.2 pC/N.", "For comparison, the crystal was relaxed again and calculated wholly in PBEsol, with a U of 3.32 eV on Co and 3.9 eV on Mn. Its volume there is 0.2% larger. Its gap on the k-mesh is then 1.43 eV. That gives a largest longitudinal e of 0.31 C/m² and d of 2.0 pC/N. That relaxation, and any run in PBEsol with phonons or Berry phases, count in this record's times, but not in its values.", "The remaining notes are on the crystal's structure and ground state.", "Learned potentials relaxed some other structures of this formula and put them higher, and DFT didn't calculate them, so one may still be lower."]}, "run_times": {"this_property": ["r²SCAN+U finite-difference Γ-point phonons with their ground state (26 atoms, 72 k-points, spin-polarised): 42 min on 16 vCPUs (Intel Xeon).", "r²SCAN+U single point with Berry-phase polarisation, 35 runs (26 atoms, spin-polarised): from 18 s to 3.6 min (both of those: 100 k-points) on 16 vCPUs, summing to 48 min.", "HSE06 single point (26 atoms, 3×3×3 k-mesh, spin-polarised): 3.0 min on 16 vCPUs (AMD EPYC).", "HSE06 DFPT permittivity and Born charges with their ground state (26 atoms, 3×3×3 k-mesh, further k-points of its own for the field's response, spin-polarised): 9.4 min on 32 vCPUs (Intel Xeon).", "PBEsol+U single point, 2 runs (26 atoms, spin-polarised): 15 s (36 k-points) and 2.1 min (150 k-points) on 4 vCPUs (Intel Xeon 6975P-C).", "PBEsol+U relaxation (26 atoms, 36 k-points, spin-polarised, 5 steps): 12 s on 16 vCPUs (Intel Xeon).", "PBEsol+U single point with band energies (26 atoms, 150 k-points, bands at 73 k-points, spin-polarised): 4 s on one H100 GPU.", "PBEsol+U single point with band energies, 2 runs (26 atoms, 150 k-points, spin-polarised): 39 s (bands at 7 k-points) and 77 s (bands at 16 k-points) on 4 vCPUs.", "PBEsol+U DFPT Γ-point phonons, permittivity and Born charges with their ground state (26 atoms, 72 k-points, further k-points of its own for the field's response, spin-polarised): 5.4 min on 16 vCPUs (Intel Xeon).", "PBEsol+U single point with Berry-phase polarisation, 7 runs (26 atoms, 144 k-points, spin-polarised): 20 to 64 s each on 16 vCPUs (Intel Xeon), summing to 4.3 min.", "Together these used 33 vCPU-hours and 4 s of an H100."]}}